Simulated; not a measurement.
{"formula": "ScIrGa5", "space_group": "P4/mmm", "property": "relaxed structure and formation energy", "method": {"name": "r²SCAN", "program": "dft", "known_error": "On alloys and other crystals with few anions or none in our tests, it missed measured formation enthalpies by 0.05 eV per atom and volumes by 1.5% on average. Its competing phases and elements may have used one too. Put on one zero, their energies agreed within 0.13 meV per atom in nine of ten, but about one magnetic run in fifty ended in another state."}, "notes": ["A learned potential took the relaxation's first steps, and DFT finished it. No distortion of lower symmetry was looked for, except any that an order of spins or orbitals brings, so the crystal may be unstable against one.", "The values with spin–orbit coupling rest on a further run, with no atom moved. All the others leave it out.", "The hull is built from a list of measured and predicted phases of these elements, in the same method. Most of those were relaxed by a learned potential and then loosely by DFT, which in a few left the potential's cell as it was.", "In our tests the cohesive energies of 22 transition metals missed by 0.4 eV per atom on average, and a compound carries its elements' errors in proportion.", "The states at the Fermi level are averaged over about 0.1 eV.", "A label such as Ga1 counts that element's sites, in the structure's order.", "The formation energy is relative to hcp Sc (ferromagnetic in r²SCAN, unlike the real metal; the moments lower that metal by about 40 meV per Sc atom), fcc Ir and α-Ga.", "Our list of phases has no other structure of this formula, so none was compared."], "structure": {"cell": {"a": 4.238, "c": 6.623}, "sites": [["Sc", "1a", 0, 0, 0], ["Ir", "1b", 0, 0, 0.5], ["Ga", "1c", 0.5, 0.5, 0], ["Ga", "4i", 0, 0.5, 0.294]], "relaxed_in": "r²SCAN", "before_relaxation": {"source": "a calculated one from the Open Quantum Materials Database", "space_group": "P4/mmm", "cell": {"a": 4.275, "c": 6.671}, "sites": [["Sc", "1a", 0, 0, 0], ["Ir", "1b", 0, 0, 0.5], ["Ga", "1c", 0.5, 0.5, 0], ["Ga", "4i", 0, 0.5, 0.2926]]}}, "values": {"formation_energy_eV_per_atom": -0.553, "energy_above_hull_meV_per_atom": 0, "cohesive_energy_eV_per_atom": 4.17, "band_gap_eV": 0.0, "states_at_fermi_level_per_eV_per_atom": 0.29, "unenhanced_sommerfeld_coefficient_mJ_per_K2_per_mol_of_atoms": 0.69, "density_g_per_cm3": 8.18, "volume_Å3_per_atom": 16.99, "magnetic_order": "none", "formation_energy_with_spin_orbit_eV_per_atom": -0.548, "band_gap_with_spin_orbit_eV": 0.0, "states_at_fermi_level_with_spin_orbit_per_eV_per_atom": 0.29, "dimensions_of_bonding": 3, "is_polar": false, "nearest_neighbours_Å": {"Ir–Ga": 2.52, "Ga–Ga": 2.73, "Sc–Ga": 2.88}, "neighbours": {"Sc": "12 Ga (8 at 2.88 and 4 at 3.00 Å) and 2 Ir at 3.31 Å", "Ir": "8 Ga at 2.52 Å and 2 Sc at 3.31 Å", "Ga1": "8 Ga at 2.88 Å and 4 Sc at 3.00 Å [cuboctahedron]", "Ga2": "2 Ir at 2.52 Å, 7 Ga (1 at 2.73, 2 at 2.88 and 4 at 3.00 Å) and 2 Sc at 2.88 Å"}, "lowest_mixture_of_other_formulas": [{"formula": "Sc2IrGa8", "space_group": "P4/mmm", "share_of_atoms": 0.515, "formation_energy_eV_per_atom": -0.537, "structure_is_from": "Alexandria"}, {"formula": "Sc2Ir3Ga9", "space_group": "Cmcm", "share_of_atoms": 0.345, "formation_energy_eV_per_atom": -0.663, "structure_is_by_analogy": true}, {"formula": "Ir3Ga16", "space_group": "Ccce", "share_of_atoms": 0.14, "formation_energy_eV_per_atom": -0.278, "structure_is_by_analogy": true}], "energy_above_that_mixture_meV_per_atom": -9}, "notes_on_the_results": {"notes": ["The relaxed crystal is itself among the listed phases, one built by analogy with a form of ScCoGa₅.", "No lower state came from starting with parallel or opposed spins."]}, "run_times": {"relaxation_and_ground_state": ["The learned potential PET-MAD, first guess at the structure, which DFT may not use (7 atoms): 12 s on 4 vCPUs (Intel Xeon).", "r²SCAN single point, 10 runs: from 7 s (7 atoms, 294 k-points, light settings) to 22 s (14 atoms, 144 k-points, spin-polarised, light settings) on 4 vCPUs (AMD EPYC), summing to 2.5 min.", "r²SCAN relaxation (7 atoms, 384 k-points, 4 steps): 16 s on 4 vCPUs (AMD EPYC).", "r²SCAN relaxation (7 atoms, 720 k-points, 5 steps): 10 s on 16 vCPUs (Intel Xeon).", "r²SCAN single point with band energies (7 atoms, 384 k-points, bands at 186 k-points): 18 s on 4 vCPUs (AMD EPYC).", "r²SCAN single point with density of states (7 atoms, 245 k-points, 1,960-point k-mesh for the density of states): 10 s on 4 vCPUs (AMD EPYC).", "r²SCAN+SOC single point with density of states (7 atoms, 245 k-points, 1,960-point k-mesh for the density of states): 25 s on 16 vCPUs (Intel Xeon).", "Together these used 23 vCPU-minutes."]}}